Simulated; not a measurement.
{"formula": "Zr2IrAl3", "space_group": "P6_3/mmc", "property": "orbital make-up of the electronic states", "method": {"name": "r²SCAN, with Löwdin's projections of the states", "program": "our DFT code", "known_error": "In our tests on 61 crystals, our DFT code and VASP agreed within 0.05 eV on a centre and 1 point on a share nine times in ten, but another choice of orbitals often changes a share by 10 to 60% of itself, and typically moves a centre by 0.1 eV, or by 0.3 for an early metal's d and 0.7 for a metal's p."}, "notes": ["Our DFT code projects the states on free atoms' orbitals, made orthogonal by Löwdin's method, and our own script averages over energy, so counts and shares are approximate.", "A shell's centre is the mean energy of the middle 80% of its filled states, over all its element's atoms, and its marks are the means around their 10% and 90% points. Its count includes its share of the bonds, so a formally empty shell has one too.", "Energies are from the Fermi level, and states are counted down to −12 eV, or −17 for Zr 4d and Al 3p. A shell may have gaps between its marks, so its centre is a mean and needn't be a level. Weight in a distant band can pull a mark far out, and the centre too.", "Densities of states are of both spins, and are converged to about 5%, except beside narrow peaks and in dips. Those at the Fermi level are averaged over about 0.1 eV, so beside a steep edge they take in its tail.", "The rest of the states lies in shells that aren't named, such as most elements' outer s, or in no orbital, as between the atoms. Most metals' empty p shells aren't projected on, so their neighbours' counts and shares take in part of that weight.", "These states are calculated without spin–orbit coupling, which would split Ir 5d.", "The remaining notes are on the crystal's structure and ground state.", "r²SCAN can give a metal moments that are too large, or that the real one lacks, and can choose the wrong order."], "values": {"filled_shells": {"Zr 4d": {"electrons_per_atom": 3.1, "centre_eV": -1.87, "lower_mark_eV": -5.0, "upper_mark_eV": -0.3}, "Ir 5d": {"electrons_per_atom": 8.0, "centre_eV": -3.21, "lower_mark_eV": -4.9, "upper_mark_eV": -1.4}, "Al 3p": {"electrons_per_atom": 2.3, "centre_eV": -3.5, "lower_mark_eV": -7.3, "upper_mark_eV": -0.9}}, "states_at_the_fermi_level_per_eV_per_atom": 0.53, "mean_states_per_eV_per_atom_in_ranges_from_the_fermi_level": {"−1.5 to 0 eV": 0.64, "−0.3 to 0 eV": 0.67, "0 to 0.3 eV": 0.69, "0 to 1.5 eV": 0.51}, "shares_at_the_fermi_level_percent": {"Zr 4d": 56, "Ir 5d": 18, "Al 3p": 17, "the rest": 8}, "states_at_the_fermi_level_per_eV_per_atom_of_its_element": {"Zr 4d": 0.89, "Ir 5d": 0.58, "Al 3p": 0.18}}, "structure": {"cell": {"a": 5.298, "c": 8.409}, "sites": [["Zr", "4f", "1/3", "2/3", 0.0621], ["Ir", "2a", 0, 0, 0], ["Al", "6h", 0.833, 0.666, 0.25]], "relaxed_in": "r²SCAN", "starting_structure": "a calculated one, made by putting other elements into a structure from the Materials Project or the Crystallography Open Database and relaxing it with the learned potential PET-OMat"}, "ground_state": {"method": "r²SCAN", "program": "our DFT code", "energy_above_hull_meV_per_atom": 11, "magnetic_order": "ferromagnetic"}, "notes_on_the_results": {"notes": ["Within 1.5 eV of the Fermi level the density of states, per eV and atom and averaged over about 0.1 eV, is highest (0.79) at +0.25 eV. It stays above half of that from −1.98 to +0.93 eV, which reaches beyond those 1.5 eV. Within 1.5 eV of the Fermi level it is lowest (0.32) at +1.10 eV."]}, "run_times": {"this_property": ["Our DFT code, r²SCAN single point with density of states (12 atoms, 320 k-points, 1,568-point k-mesh for the density of states, spin-polarised): 24 s on 16 vCPUs (AMD EPYC)."]}}